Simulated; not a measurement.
{"formula": "La2AgSn", "space_group": "P2_1/m", "property": "electric field gradients and quadrupole couplings", "method": {"name": "r²SCAN", "program": "dft", "known_error": "In our tests on 74 crystals, none a known magnet or with a U, 83 quadrupole couplings lay typically 10% from the measured ones, but small ones can be far off, and in four salts with nearly degenerate d orbitals Fe's Mössbauer splittings were mostly 1.6 to 3 times too large."}, "notes": ["The gradients are for atoms at rest. Vzz is the tensor's principal value of largest size. A coupling is the size of eQVzz/h, for the isotope's tabulated quadrupole moment Q (Stone, IAEA, INDC(NDS)-0833, 2021). A site's number counts its element's sites in the structure's order.", "Spin–orbit coupling is left out, which can move the gradients at and beside Sn. In our tests it moved some heavy elements' by next to nothing, and Bi's in Bi₂Se₃ by over half.", "The gradients are those of the magnetic state, whose order, uneven filling of the orbitals or slight distortion can give a site a gradient or an asymmetry that the structure's symmetry forbids. Where it makes a site's atoms differ, the largest is given. An NQR line leaves out the hyperfine field of that order, which would split it.", "The remaining notes are on the crystal's structure and ground state.", "r²SCAN can give a metal moments that are too large, or that the real one lacks, and can choose the wrong order."], "caution": "Some of these results are doubtful; see the notes after them.", "structure": {"cell": {"a": 6.561, "b": 4.683, "c": 8.55, "beta": 109.56}, "sites": [["La", "2e", 0.2045, 0.25, 0.4117], ["La", "2e", 0.2114, 0.25, 0.9396], ["Ag", "2e", 0.6362, 0.25, 0.7828], ["Sn", "2e", 0.6604, 0.25, 0.2935]], "relaxed_in": "r²SCAN", "starting_structure": "a calculated one from the Alexandria database"}, "values": {"sites": {"La1": {"Vzz_1e21_V_per_m2": -2.19, "asymmetry": 0.65, "Vzz_axis": "at 48° to its shortest bond (to Ag)", "isotope": "139La", "quadrupole_coupling_size_MHz": 10.9, "highest_NQR_line_MHz": 2.24}, "La2": {"Vzz_1e21_V_per_m2": 1.77, "asymmetry": 0.0, "Vzz_axis": "along a", "isotope": "139La", "quadrupole_coupling_size_MHz": 8.81, "highest_NQR_line_MHz": 1.89}, "Ag": {"Vzz_1e21_V_per_m2": 15.1, "asymmetry": 0.32}, "Sn": {"Vzz_1e21_V_per_m2": 3.12, "asymmetry": 0.15}}}, "ground_state": {"method": "r²SCAN", "program": "dft", "energy_above_hull_meV_per_atom": 49, "magnetic_order": "ferromagnetic"}, "notes_on_the_results": {"notes": ["At Ag and Sn, a coarser mesh of k-points may change the gradient by up to a quarter, or by 0.04 × 10²¹ V/m² where it is small."]}, "run_times": {"this_property": ["r²SCAN single point with electric field gradients, 2 runs (8 atoms, spin-polarised): 2.6 min (756 k-points) and 2.9 min (1,584 k-points) on 16 vCPUs (Intel Xeon)."]}}